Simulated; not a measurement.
{"formula": "Cs4Pu3O10", "space_group": "P-1", "property": "electric field gradients and quadrupole couplings", "method": {"name": "r²SCAN+U (U = 1 eV on Pu)", "program": "dft", "known_error": "In our tests on 74 crystals, none a known magnet or with a U, 83 quadrupole couplings lay typically 10% from the measured ones, but small ones can be far off, and in four salts with nearly degenerate d orbitals Fe's Mössbauer splittings were mostly 1.6 to 3 times too large."}, "notes": ["The gradients are for atoms at rest. Vzz is the tensor's principal value of largest size. A coupling is the size of eQVzz/h, for the isotope's tabulated quadrupole moment Q (Stone, IAEA, INDC(NDS)-0833, 2021). A site's number counts its element's sites in the structure's order.", "Spin–orbit coupling is left out, which can move the gradients at and beside Pu. In our tests it moved some heavy elements' by next to nothing, and Bi's in Bi₂Se₃ by over half.", "The gradients are those of the magnetic state, whose order, uneven filling of the orbitals or slight distortion can give a site a gradient or an asymmetry that the structure's symmetry forbids. Where it makes a site's atoms differ, the largest is given. An NQR line leaves out the hyperfine field of that order, which would split it.", "The remaining notes are on the crystal's structure and ground state.", "The crystal's structure is within 0.1 Å of space group Cmce.", "The ground state's band edges weren't searched for again with spin–orbit coupling, so its gap with that may be too wide. The ground state's two gaps alone don't show whether spin–orbit coupling has inverted the bands.", "With spin–orbit coupling a gap in r²SCAN+U is usually too narrow, unless the bands are inverted, so it needn't be nearer the real one than the gap without.", "r²SCAN+U can choose the wrong magnetic order, or give one to a crystal that really has none."], "caution": "Some of these results are doubtful; see the notes after them.", "values": {"sites": {"Cs1": {"Vzz_1e21_V_per_m2": -3.0, "asymmetry": 0.04, "isotope": "133Cs", "quadrupole_coupling_size_MHz": 0.249, "highest_NQR_line_MHz": 0.053}, "Cs2": {"Vzz_1e21_V_per_m2": 0.32, "asymmetry": 0.32, "isotope": "133Cs", "quadrupole_coupling_size_MHz": 0.027, "highest_NQR_line_MHz": 0.006}, "Cs3": {"Vzz_1e21_V_per_m2": -3.04, "asymmetry": 0.04, "isotope": "133Cs", "quadrupole_coupling_size_MHz": 0.252, "highest_NQR_line_MHz": 0.054}, "Cs4": {"Vzz_1e21_V_per_m2": 0.3, "asymmetry": 0.35, "isotope": "133Cs", "quadrupole_coupling_size_MHz": 0.025, "highest_NQR_line_MHz": 0.005}, "Pu1": {"Vzz_1e21_V_per_m2": null}, "Pu2": {"Vzz_1e21_V_per_m2": null}, "Pu3": {"Vzz_1e21_V_per_m2": null}, "Pu4": {"Vzz_1e21_V_per_m2": null}, "O1": {"Vzz_1e21_V_per_m2": 5.69, "asymmetry": 0.5, "Vzz_axis": "towards a neighbouring Pu", "isotope": "17O", "quadrupole_coupling_size_MHz": 3.52, "highest_NQR_line_MHz": 1.01}, "O2": {"Vzz_1e21_V_per_m2": 5.28, "asymmetry": 0.66, "Vzz_axis": "towards a neighbouring Pu", "isotope": "17O", "quadrupole_coupling_size_MHz": 3.27, "highest_NQR_line_MHz": 0.915}, "O3": {"Vzz_1e21_V_per_m2": 5.26, "asymmetry": 0.94, "Vzz_axis": "towards a neighbouring Pu", "isotope": "17O", "quadrupole_coupling_size_MHz": 3.26, "highest_NQR_line_MHz": 0.869}, "O4": {"Vzz_1e21_V_per_m2": 5.5, "asymmetry": 0.94, "Vzz_axis": "towards a neighbouring Pu", "isotope": "17O", "quadrupole_coupling_size_MHz": 3.4, "highest_NQR_line_MHz": 0.908}, "O5": {"Vzz_1e21_V_per_m2": -2.73, "asymmetry": 0.69, "Vzz_axis": "at 89° to its shortest bond (to Pu)", "isotope": "17O", "quadrupole_coupling_size_MHz": 1.69, "highest_NQR_line_MHz": 0.47}, "O6": {"Vzz_1e21_V_per_m2": -2.71, "asymmetry": 0.71, "Vzz_axis": "at 89° to its shortest bond (to Pu)", "isotope": "17O", "quadrupole_coupling_size_MHz": 1.68, "highest_NQR_line_MHz": 0.466}, "O7": {"Vzz_1e21_V_per_m2": 5.22, "asymmetry": 0.93, "Vzz_axis": "towards a neighbouring Pu", "isotope": "17O", "quadrupole_coupling_size_MHz": 3.23, "highest_NQR_line_MHz": 0.865}, "O8": {"Vzz_1e21_V_per_m2": 5.53, "asymmetry": 0.93, "Vzz_axis": "towards a neighbouring Pu", "isotope": "17O", "quadrupole_coupling_size_MHz": 3.42, "highest_NQR_line_MHz": 0.915}, "O9": {"Vzz_1e21_V_per_m2": 5.69, "asymmetry": 0.49, "Vzz_axis": "towards a neighbouring Pu", "isotope": "17O", "quadrupole_coupling_size_MHz": 3.52, "highest_NQR_line_MHz": 1.01}, "O10": {"Vzz_1e21_V_per_m2": 5.27, "asymmetry": 0.66, "Vzz_axis": "towards a neighbouring Pu", "isotope": "17O", "quadrupole_coupling_size_MHz": 3.27, "highest_NQR_line_MHz": 0.913}}}, "structure": {"cell": {"a": 6.227, "b": 6.228, "c": 16.605, "alpha": 100.67, "beta": 90.09, "gamma": 90}, "sites": [["Cs", "2i", 0.0003, 0.4321, 0.8638], ["Cs", "2i", 0.0009, 0.2934, 0.5874], ["Cs", "2i", 0.4992, 0.0679, 0.1362], ["Cs", "2i", 0.4998, 0.7935, 0.5874], ["Pu", "1a", 0, 0, 0], ["Pu", "1e", 0.5, 0.5, 0], ["Pu", "2i", 0.0012, 0.8636, 0.7279], ["Pu", "2i", 0.4993, 0.6361, 0.272], ["O", "2i", 0, 0.0752, 0.1532], ["O", "2i", 0.0016, 0.8037, 0.6117], ["O", "2i", 0.2312, 0.9045, 0.2746], ["O", "2i", 0.2331, 0.6275, 0.7242], ["O", "2i", 0.2407, 0.2421, 0.0005], ["O", "2i", 0.2592, 0.7414, 0.9991], ["O", "2i", 0.2671, 0.4043, 0.2746], ["O", "2i", 0.2687, 0.1279, 0.7244], ["O", "2i", 0.4974, 0.5739, 0.153], ["O", "2i", 0.4992, 0.3033, 0.6117]], "relaxed_in": "r²SCAN+U (U = 1 eV on Pu)", "starting_structure": "a guess, made by putting other elements into a known structure and scaling its cell"}, "ground_state": {"method": "r²SCAN+U", "program": "dft", "energy_above_hull_meV_per_atom": 82, "magnetic_order": "ferromagnetic", "kind_of_order_is_decided_in_this_method": false}, "notes_on_the_results": {"notes": ["In 10²¹ V/m², Vzz comes out as +61.6 (asymmetry 0.37) at Pu1, +61.1 (asymmetry 0.37) at Pu2, −37.9 (asymmetry 0.55) at Pu3 and −37.3 (asymmetry 0.54) at Pu4. That isn't given as a value, since the f shell may be partly filled, and this calculation can't be relied on for which of its orbitals are filled.", "By Löwdin's projections, O1's p orbital along the axis of Vzz holds 1.45 electrons, and the two across it 1.60 each on average; O8's p orbital along the axis of Vzz holds 1.47 electrons, and the two across it 1.62 each on average; O9's p orbital along the axis of Vzz holds 1.45 electrons, and the two across it 1.60 each on average. These counts move charge from anions to cations, so they compare only between sites with like neighbours, and to about 0.03 electron. In our tests an imbalance of under 0.2 electron followed the gradient poorly.", "Where the asymmetry is near 1, Vzz's sign and axis say little.", "The remaining notes are on the crystal's structure and ground state.", "The crystal's relaxation began in space group I4/mmm with 17 atoms in the primitive cell, and didn't keep that symmetry.", "The ground state's moments on plutonium are the spins alone, without the orbital moments that spin–orbit coupling brings. The real moments on plutonium, and their order, may be quite different, or they may vanish.", "The magnetic order is undecided, since the lowest states are too close to rank with confidence.", "The gap depends on the order: in r²SCAN+U and on the same k-points, another state, with opposed spins and no net moment, has a gap that is 0.33 eV wider.", "The electrons with a U may settle in several states, and this is the lowest that a search found in this cell. An order of f orbitals can distort a crystal far more here than it really does."]}, "run_times": {"this_property": ["r²SCAN+U single point with electric field gradients (34 atoms, 72 k-points, spin-polarised): 5.8 min on 16 vCPUs (Intel Xeon).", "r²SCAN+U single point (34 atoms, 72 k-points, spin-polarised): 2.5 min on 16 vCPUs (AMD EPYC).", "Together these used 2.2 vCPU-hours."]}}